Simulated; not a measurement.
{"material": "CaCu2Si2", "structure_type": "space group I4/mmm", "space_group": "I4/mmm (139)", "method": "Plane-wave PAW DFT, on a perfect, fully ordered crystal. r²SCAN, PBEsol and RPBE each relaxed it at 0 K within its space group, and searched its primitive cell for a lower electronic or magnetic state. Each keeps its own lattice. The main method is r²SCAN, whose lattice and moments any further method takes, with no such search. Spin–orbit coupling is left out unless it's named. The linearised Boltzmann equation was solved with harmonic phonons and their couplings from density-functional perturbation theory. It leaves out thermal expansion, anharmonicity, defects, and scattering by other electrons or by spins. A mean resistivity is that of the mean conductivity. A mean free path is the Fermi surface's ρλ over the resistivity, unless it's weighted by the current.", "lab_check": "This method missed its lab check. At room temperature the main method differed from the measured phonon-limited resistivities of 10 compounds by a factor of 1.6 on average (7 too low). Studies of one compound can differ by 70%. It differed from 16 less certain values, most of which include defects' resistance, by a factor of 1.9 on average (15 too low).", "conventional_cell_by_method": {"r²SCAN": {"a_A": 4.0353, "c_A": 9.8507}, "PBEsol": {"a_A": 4.0058, "c_A": 9.8046}, "RPBE": {"a_A": 4.1095, "c_A": 9.9974}}, "primitive_cell_in_r²SCAN": {"vectors_A": [[-2.0176, 2.0176, 4.9253], [2.0176, -2.0176, 4.9253], [2.0176, 2.0176, -4.9253]], "fractional_sites": [["Ca", 0.0, 0.0, 0.0], ["Cu", 0.75, 0.25, 0.5], ["Cu", 0.25, 0.75, 0.5], ["Si", 0.3797, 0.3797, 0.0], ["Si", 0.6203, 0.6203, 0.0]]}, "by_method": {"r²SCAN": {"resistivity_uohm_cm": {"295 K": {"along a": 9.51, "along c": 6.82, "mean": 8.41}, "373 K": {"along a": 12.5, "along c": 9.0, "mean": 11.1}, "673 K": {"along a": 23.7, "along c": 17.1, "mean": 21.0}}, "at_295_K": {"mean_free_path_nm": {"along a": 14.8, "along c": 14.5}, "current_weighted_mean_free_path_nm": {"along a": 15.4, "along c": 15.0}}, "on_the_0_K_Fermi_surface": {"electron_phonon_coupling": 0.27, "transport_coupling": {"along a": 0.277, "along c": 0.282}, "log_mean_phonon_meV": 22.6, "squared_plasma_energy_eV2": {"along a": 30.9, "along c": 43.2}}}, "PBEsol": {"resistivity_uohm_cm": {"295 K": {"along a": 9.4, "along c": 6.59, "mean": 8.23}, "373 K": {"along a": 12.4, "along c": 8.68, "mean": 10.8}, "673 K": {"along a": 23.4, "along c": 16.5, "mean": 20.6}}, "at_295_K": {"mean_free_path_nm": {"along a": 14.7, "along c": 14.5}, "current_weighted_mean_free_path_nm": {"along a": 15.4, "along c": 15.0}}, "on_the_0_K_Fermi_surface": {"electron_phonon_coupling": 0.261, "transport_coupling": {"along a": 0.267, "along c": 0.274}, "log_mean_phonon_meV": 21.9, "squared_plasma_energy_eV2": {"along a": 30.3, "along c": 43.6}}}, "RPBE": {"resistivity_uohm_cm": {"295 K": {"along a": 10.5, "along c": 7.1, "mean": 9.06}, "373 K": {"along a": 13.8, "along c": 9.32, "mean": 11.9}, "673 K": {"along a": 26.0, "along c": 17.6, "mean": 22.5}}, "at_295_K": {"mean_free_path_nm": {"along a": 13.9, "along c": 14.0}, "current_weighted_mean_free_path_nm": {"along a": 14.6, "along c": 14.5}}, "on_the_0_K_Fermi_surface": {"electron_phonon_coupling": 0.27, "transport_coupling": {"along a": 0.271, "along c": 0.274}, "log_mean_phonon_meV": 21.3, "squared_plasma_energy_eV2": {"along a": 27.7, "along c": 40.8}}}}, "mean_resistivity_at_295_K": {"range_across_methods_as_percent_of_their_mean": 9.7, "over_copper's_in_the_same_functional": {"r²SCAN": 5.07, "PBEsol": 5.07, "RPBE": 4.86}}, "convergence_in_r²SCAN_at_295_K": {"meshes": {"electrons": [20, 20, 20], "phonons": [4, 4, 4], "scattering": [16, 16, 16]}, "compared_with": "only a scattering mesh of half the divisions", "largest_change_of_the_resistivity_along_an_axis_percent": -0.5}, "run_times": ["r²SCAN relaxation of the crystal, with a search for lower electronic states, in the DFT code (5 atoms): 598 s on 32 vCPUs (Intel Xeon).", "PBEsol relaxation of the crystal, with a search for lower electronic states, in the DFT code (5 atoms): 253 s on 32 vCPUs (Intel Xeon).", "RPBE relaxation of the crystal, with a search for lower electronic states, in the DFT code (5 atoms): 472 s on 32 vCPUs (Intel Xeon).", "r²SCAN phonons and phonon-limited resistivity, in the DFT code, 2 runs (5 atoms): 2,047 to 2,363 s each on 32 vCPUs (AMD EPYC 9755, Intel Xeon).", "PBEsol phonons and phonon-limited resistivity, in the DFT code, 2 runs (5 atoms): 1,006 to 1,265 s each on 32 vCPUs (AMD EPYC 9755, Intel Xeon).", "RPBE phonons and phonon-limited resistivity, in the DFT code, 2 runs (5 atoms): 902 to 1,095 s each on 32 vCPUs (AMD EPYC 9755, Intel Xeon)."]}